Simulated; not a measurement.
{"material": "HfO2 with Sc on 3.12% of the cation sites and Nb on 3.12% of the cation sites, stress-free", "wanted": "its permittivity, stiffness and piezoelectric constants", "series": ["Fluorite oxides with 1 Sc on cation sites and 1 Nb on cation sites, in a cell of 32 formula units, stress-free: the host changes", "HfO2 with 1 X on cation sites and 1 Nb on cation sites, in a cell of 32 formula units, stress-free: the element X changes", "HfO2 with 1 Sc on cation sites and 1 X on cation sites, in a cell of 32 formula units, stress-free: the element X changes", "HfO2 with n Sc on cation sites and n Nb on cation sites, in a cell of 32 formula units, stress-free: the number n changes"], "method": "Plane-wave PAW DFT in our DFT code, at 0 K, in a neutral periodic cell of 32 formula units, Hf30ScNbO64, with a smooth cutoff centred at 570 eV (510 in HSE06). Structures were searched with the learned potential PET-MAD, and relaxed on the forces of r²SCAN+rVV10. The cations are in one fixed quasi-random arrangement. The search for the tetragonal phase leans against forms in which Hf and Zr lose their eighth bond, so such a form can lie lower. The cell's edges are relaxed and its angles held, but for the monoclinic one. Values in r²SCAN, PBEsol, LDA and HSE06 are each relaxed again in that functional, on its own lattice. Gaps are between the last filled and the first empty level on four k-points that include Γ, after a search for lower electronic states. Optical permittivities and Born charges are by perturbation theory, on k-points that our DFT code refines. The ions' harmonic response, the stiffness and the Berry phases are by finite differences on the k-point (¼, ¼, ¼), and in HSE06 on those four points.", "definitions": "Permittivities are relative and at fixed strain, stiffnesses are at fixed field, and piezoelectric constants are the proper ones. All are those of one domain, with no part from moving walls, hopping defects or a change of phase. Axes 1, 2 and 3 are x, y and z, which lie along or near each cell's a, b and c. In the polar phase a is the long axis, and c points along the polarisation as counted from the fluorite structure. The tetragonal phase has a cell like the fluorite's, and its fourfold axis is that of its largest shift, which is usually a. d33f is along c, with the plane across it clamped. A mean is a third of the trace. The effective polar frequency is that at which one vibration with all the Born charges' strength would give the ions' part of the permittivity. The shifts are means along axis 3, for a field or a strain along it, and linearity is tested only there. Coordinations are Hoppe's effective ones.", "known_errors": ["Mean errors of r²SCAN+rVV10 against measurements at room temperature, with marks that were set beforehand: monoclinic and polar fluorites' static permittivity, 17% on 4 values (mark 25%); bulk yttria-stabilised zirconia's static permittivity, 21% on 4 values (mark 20%) and 44% on 1 change with doping, which misses; doped tetragonal and cubic films' static permittivity, 41% on 6 values (mark 25%), which misses; yttria-stabilised zirconia's optical permittivity, 9% on 1 value (mark 10%).", "For HfO2 and its alloys alone, the sizes were off by these amounts: static permittivity −31 to +145% (8 values).", "For ZrO2 and its alloys alone, the sizes were off by these amounts: static permittivity −11 to +27% (6 values); optical permittivity +9% (1 value).", "Laboratories differ by up to about half on these permittivities. Stiffnesses, piezoelectric constants, strained films and uncompensated vacancies weren't checked against measurements.", "Against denser k-meshes, in one or two doped cells, the semilocal permittivities, stiffnesses and e33 moved by 0.2% at most, and the shears' e by under 2%, but the one k-point splits tetragonal HfO2's two equal principal values by up to 6%.", "In 16 polar cells VASP, along our DFT code's patterns of shifts, differed on average by 2.9% in the ions' part of ε33, 3.7% in e33 and 0.6% in C33.", "In 3 doped hafnias, the standard deviation between two or three quasi-random arrangements was 0 to 2% in the monoclinic phase's mean static permittivity, 1 to 5% in the polar one's, 18 to 39% in the tetragonal one's and 7 to 43% in e33.", "In 5 doped zirconias, the standard deviation between two or three quasi-random arrangements was 0 to 1% in the monoclinic phase's mean static permittivity, 1 to 10% in the polar one's, 2 to 7% in the tetragonal one's and 3 to 32% in e33."], "doubts": ["Some of these results are doubtful; see the notes after them."], "phases": {"polar orthorhombic (Pca2₁)": {"mean_static_permittivity": {"r²SCAN+rVV10": 21.5, "r²SCAN": 22.2, "PBEsol": 22.9, "LDA": 21.6, "HSE06": 21.4}, "static_permittivity_11_22_33": {"r²SCAN+rVV10": [19.2, 23.4, 21.9], "r²SCAN": [19.7, 24.3, 22.7], "PBEsol": [20.5, 25.3, 22.9], "LDA": [19.5, 23.9, 21.4], "HSE06": [18.9, 23.2, 22.2]}, "mean_optical_permittivity": {"r²SCAN+rVV10": 4.79, "r²SCAN": 4.77, "PBEsol": 5.21, "LDA": 5.23, "HSE06": 4.46}, "e33_C_per_m2": {"r²SCAN+rVV10": -1.39, "r²SCAN": -1.28, "PBEsol": -1.32, "LDA": -1.45, "HSE06": -1.31}, "e31_C_per_m2": {"r²SCAN+rVV10": -1.67, "r²SCAN": -1.97, "PBEsol": -1.64, "LDA": -1.33, "HSE06": -2.03}, "e32_C_per_m2": {"r²SCAN+rVV10": -1.49, "r²SCAN": -1.51, "PBEsol": -1.44, "LDA": -1.38, "HSE06": -1.47}, "e15_C_per_m2": {"r²SCAN+rVV10": -0.26, "r²SCAN": -0.32, "PBEsol": -0.25, "LDA": -0.18, "HSE06": -0.34}, "e24_C_per_m2": {"r²SCAN+rVV10": 0.65, "r²SCAN": 0.64, "PBEsol": 0.7, "LDA": 0.72, "HSE06": 0.56}, "d33_pm_per_V": {"r²SCAN+rVV10": -2.0, "r²SCAN": -1.5, "PBEsol": -1.9, "LDA": -2.4, "HSE06": -1.6}, "d31_pm_per_V": {"r²SCAN+rVV10": -2.8, "r²SCAN": -4.1, "PBEsol": -2.9, "LDA": -1.6, "HSE06": -4.5}, "d32_pm_per_V": {"r²SCAN+rVV10": -1.9, "r²SCAN": -1.8, "PBEsol": -1.9, "LDA": -1.9, "HSE06": -1.5}, "d15_pm_per_V": {"r²SCAN+rVV10": -2.6, "r²SCAN": -3.5, "PBEsol": -2.8, "LDA": -1.8, "HSE06": -3.8}, "d24_pm_per_V": {"r²SCAN+rVV10": 6.7, "r²SCAN": 6.8, "PBEsol": 7.7, "LDA": 7.6, "HSE06": 5.7}, "d33f_pm_per_V": {"r²SCAN+rVV10": -3.43, "r²SCAN": -3.14, "PBEsol": -3.43, "LDA": -3.63, "HSE06": -3.17}, "C11_C22_C33_GPa": {"r²SCAN+rVV10": [405, 415, 404], "r²SCAN": [378, 413, 406], "PBEsol": [386, 396, 387], "LDA": [427, 416, 400], "HSE06": [369, 419, 412]}, "C23_C13_C12_GPa": {"r²SCAN+rVV10": [133, 117, 155], "r²SCAN": [131, 107, 143], "PBEsol": [130, 116, 150], "LDA": [139, 133, 171], "HSE06": [132, 102, 139]}, "C44_C55_C66_GPa": {"r²SCAN+rVV10": [97, 98, 140], "r²SCAN": [95, 92, 135], "PBEsol": [90, 91, 132], "LDA": [95, 101, 143], "HSE06": [98, 90, 134]}, "Hill_bulk_and_shear_moduli_GPa": {"r²SCAN+rVV10": [226, 120], "r²SCAN": [217, 117], "PBEsol": [218, 112], "LDA": [236, 119], "HSE06": [216, 117]}, "gap_eV": {"r²SCAN+rVV10": 3.52, "r²SCAN": 3.53, "PBEsol": 3.12, "LDA": 3.13, "HSE06": 4.75}, "lattice_constants_A": {"r²SCAN+rVV10": [5.228, 5.013, 5.04], "r²SCAN": [5.244, 5.024, 5.056], "PBEsol": [5.224, 5.012, 5.038], "LDA": [5.178, 4.971, 4.993], "HSE06": [5.242, 5.028, 5.057]}, "what_explains_them_in_r²SCAN+rVV10": {"volume_per_cation_site_A3": 33.02, "density_g_per_cm3": 10.242, "by_element": {"Sc": {"coordination": 6.7, "bond_A": 2.159, "bader_charge_e": 2.14, "mean_born_charge_e": 4.04, "shift_against_O_pm_per_MV_per_cm": 0.78, "shift_against_O_pm_per_percent_of_strain": -1.09}, "Hf": {"coordination": 6.8, "bond_A": 2.13, "bader_charge_e": 2.73, "mean_born_charge_e": 5.22, "shift_against_O_pm_per_MV_per_cm": 0.68, "shift_against_O_pm_per_percent_of_strain": -1.02}, "Nb": {"coordination": 6.5, "bond_A": 2.044, "bader_charge_e": 2.88, "mean_born_charge_e": 6.17, "shift_against_O_pm_per_MV_per_cm": 0.7, "shift_against_O_pm_per_percent_of_strain": -0.96}, "O": {"coordination": 3.4, "bond_A": 2.127, "bader_charge_e": -1.36, "mean_born_charge_e": -2.6}}, "largest_shear_stress_that_the_held_shape_leaves_GPa": 0.2, "anions'_mean_polar_shift_A": 0.287, "effective_polar_frequency_per_cm": 310, "ions'_part_of_the_permittivity_33": {"linear": 17.2, "between fields of ±1 MV/cm": 17.2}, "with_the_ions_clamped": {"e33_C_per_m2": 0.63, "C33_GPa": 453}, "ions'_part_of_e33_C_per_m2": {"linear": -2.01, "between strains of ±0.5%": -2.02}}}, "tetragonal (P4₂/nmc)": {"mean_static_permittivity": {"r²SCAN+rVV10": 79.1, "r²SCAN": 31.4, "PBEsol": 86.4, "LDA": 58.0, "HSE06": 28.2}, "static_permittivity's_principal_values": {"r²SCAN+rVV10": [17.3, 109.2, 110.7], "r²SCAN": [17.3, 29.4, 47.6], "PBEsol": [18.5, 119.1, 121.6], "LDA": [18.6, 76.7, 78.7], "HSE06": [17.3, 24.1, 43.1]}, "mean_optical_permittivity": {"r²SCAN+rVV10": 4.81, "r²SCAN": 4.71, "PBEsol": 5.23, "LDA": 5.27, "HSE06": 4.41}, "Hill_bulk_and_shear_moduli_GPa": {"r²SCAN+rVV10": [198, 63]}, "gap_eV": {"r²SCAN+rVV10": 3.83, "r²SCAN": 3.66, "PBEsol": 3.41, "LDA": 3.36, "HSE06": 4.9}, "lattice_constants_A": {"r²SCAN+rVV10": [5.177, 5.045, 5.044], "r²SCAN": [5.228, 5.085, 5.062], "PBEsol": [5.168, 5.043, 5.042], "LDA": [5.1, 5.001, 5.0], "HSE06": [5.23, 5.093, 5.065]}, "share_of_Hf_and_Zr_with_eight_bonds_of_those_that_vacancies_allow": {"r²SCAN+rVV10": 1.0, "r²SCAN": 0.4, "PBEsol": 1.0, "LDA": 1.0, "HSE06": 0.33}, "what_explains_them_in_r²SCAN+rVV10": {"volume_per_cation_site_A3": 32.93, "density_g_per_cm3": 10.268, "by_element": {"Sc": {"coordination": 6.4, "bond_A": 2.161, "bader_charge_e": 2.14, "mean_born_charge_e": 4.04, "shift_against_O_pm_per_MV_per_cm": 5.56}, "Hf": {"coordination": 6.6, "bond_A": 2.137, "bader_charge_e": 2.74, "mean_born_charge_e": 5.29, "shift_against_O_pm_per_MV_per_cm": 4.32}, "Nb": {"coordination": 4.3, "bond_A": 1.925, "bader_charge_e": 2.85, "mean_born_charge_e": 6.03, "shift_against_O_pm_per_MV_per_cm": 4.39}, "O": {"coordination": 3.2, "bond_A": 2.13, "bader_charge_e": -1.36, "mean_born_charge_e": -2.64}}, "anions'_mean_tetragonal_shift_along_a_b_c_A": [0.27, 0.02, 0.02], "effective_polar_frequency_per_cm": 148, "ions'_part_of_the_permittivity_33": {"linear": 105.6, "between fields of ±1 MV/cm": 106.1}}}, "monoclinic (P2₁/c)": {"mean_static_permittivity": {"r²SCAN+rVV10": 17.7, "r²SCAN": 18.1, "PBEsol": 18.7, "LDA": 17.9, "HSE06": 17.4}, "static_permittivity's_principal_values": {"r²SCAN+rVV10": [14.4, 18.5, 20.3], "r²SCAN": [14.8, 18.8, 20.6], "PBEsol": [15.2, 19.3, 21.5], "LDA": [14.5, 18.5, 20.6], "HSE06": [14.5, 17.9, 19.8]}, "mean_optical_permittivity": {"r²SCAN+rVV10": 4.64, "r²SCAN": 4.61, "PBEsol": 5.02, "LDA": 5.05, "HSE06": 4.31}, "Hill_bulk_and_shear_moduli_GPa": {"r²SCAN+rVV10": [190, 103]}, "gap_eV": {"r²SCAN+rVV10": 3.44, "r²SCAN": 3.41, "PBEsol": 3.01, "LDA": 3.05, "HSE06": 4.59}, "lattice_constants_A": {"r²SCAN+rVV10": [5.256, 5.085, 5.178], "r²SCAN": [5.291, 5.108, 5.176], "PBEsol": [5.267, 5.092, 5.17], "LDA": [5.209, 5.043, 5.136], "HSE06": [5.298, 5.121, 5.167]}, "what_explains_them_in_r²SCAN+rVV10": {"angles_deg": [90.0, 90.0, 99.3], "volume_per_cation_site_A3": 34.15, "density_g_per_cm3": 9.903, "by_element": {"Sc": {"coordination": 6.6, "bond_A": 2.149, "bader_charge_e": 2.13, "mean_born_charge_e": 3.98, "shift_against_O_pm_per_MV_per_cm": 0.55}, "Hf": {"coordination": 6.7, "bond_A": 2.125, "bader_charge_e": 2.72, "mean_born_charge_e": 5.15, "shift_against_O_pm_per_MV_per_cm": 0.5}, "Nb": {"coordination": 6.5, "bond_A": 2.041, "bader_charge_e": 2.88, "mean_born_charge_e": 6.11, "shift_against_O_pm_per_MV_per_cm": 0.57}, "O": {"coordination": 3.4, "bond_A": 2.123, "bader_charge_e": -1.35, "mean_born_charge_e": -2.57}}, "largest_shear_stress_that_the_held_shape_leaves_GPa": 0.2, "effective_polar_frequency_per_cm": 345, "ions'_part_of_the_permittivity_33": {"linear": 13.7, "between fields of ±1 MV/cm": 13.8}}}}, "changes": {"from": "HfO2, stress-free", "the polar phase's mean static permittivity": {"r²SCAN+rVV10": 0.6, "r²SCAN": 0.6, "PBEsol": 0.6, "LDA": 0.5, "HSE06": 0.6, "methods_agree_on_the_sign": "yes"}, "the polar phase's e33, in C/m²": {"r²SCAN+rVV10": 0.01, "r²SCAN": -0.01, "PBEsol": 0.02, "LDA": 0.02, "HSE06": -0.01, "methods_agree_on_the_sign": "too close to tell"}, "the polar phase's d33 with its plane clamped, in pm/V": {"r²SCAN+rVV10": -0.01, "r²SCAN": -0.04, "PBEsol": -0.01, "LDA": 0.01, "HSE06": -0.06, "methods_agree_on_the_sign": "too close to tell"}, "the tetragonal phase's mean static permittivity": {"r²SCAN+rVV10": -0.5, "r²SCAN": -90.7, "PBEsol": 1.0, "LDA": 1.8, "HSE06": -53.1, "methods_agree_on_the_sign": "no"}, "the monoclinic phase's mean static permittivity": {"r²SCAN+rVV10": 0.4, "r²SCAN": 0.5, "PBEsol": 0.5, "LDA": 0.4, "HSE06": 0.4, "methods_agree_on_the_sign": "yes"}}, "r²SCAN+rVV10_structure_of_the_polar_phase": {"cell_A": [[10.455, 0.0, 0.0], [0.0, 10.026, 0.0], [0.0, 0.0, 10.079]], "fractional_positions": {"Sc": "0.9839 0.9921 0.9990", "Hf": "0.9830 0.9910 0.5007; 0.0169 0.7611 0.7516; 0.0153 0.7609 0.2491; 0.9843 0.4911 0.9999; 0.9847 0.4911 0.4995; 0.0169 0.2562 0.7487; 0.0170 0.2566 0.2475; 0.7682 0.9902 0.7519; 0.7678 0.9920 0.2492; 0.7371 0.7615 0.0041; 0.7334 0.7596 0.5002; 0.7664 0.4913 0.2492; 0.7333 0.2558 0.0014; 0.7348 0.2584 0.4992; 0.4843 0.9902 0.9996; 0.4836 0.9925 0.4999; 0.5139 0.7592 0.7481; 0.5162 0.7593 0.2500; 0.4831 0.4917 0.0008; 0.4833 0.4927 0.4991; 0.5165 0.2582 0.7510; 0.5156 0.2591 0.2505; 0.2653 0.9903 0.7514; 0.2654 0.9904 0.2491; 0.2323 0.7603 0.0004; 0.2323 0.7585 0.4993; 0.2664 0.4902 0.7502; 0.2655 0.4915 0.2496; 0.2319 0.2569 0.0007; 0.2343 0.2585 0.4993", "Nb": "0.7670 0.4914 0.7516", "O": "0.8670 0.8498 0.8734; 0.8822 0.8540 0.6249; 0.8672 0.8554 0.3762; 0.8791 0.8517 0.1269; 0.9311 0.5844 0.8124; 0.8126 0.5865 0.5753; 0.9327 0.5904 0.3207; 0.8159 0.5880 0.0671; 0.8611 0.3592 0.8710; 0.8828 0.3565 0.6260; 0.8666 0.3555 0.3745; 0.8833 0.3548 0.1228; 0.9323 0.0903 0.8154; 0.8148 0.0888 0.5687; 0.9341 0.0896 0.3206; 0.8149 0.0900 0.0711; 0.6183 0.8884 0.8749; 0.6328 0.8956 0.6253; 0.6172 0.8948 0.3756; 0.6319 0.8967 0.1254; 0.6880 0.6505 0.8128; 0.5647 0.6624 0.5670; 0.6843 0.6606 0.3188; 0.5677 0.6610 0.0675; 0.6198 0.3986 0.8728; 0.6387 0.3983 0.6286; 0.6168 0.3956 0.3765; 0.6323 0.3946 0.1250; 0.6824 0.1591 0.8206; 0.5653 0.1640 0.5683; 0.6837 0.1616 0.3186; 0.5642 0.1619 0.0676; 0.3678 0.8535 0.8747; 0.3824 0.8546 0.6251; 0.3668 0.8548 0.3751; 0.3839 0.8545 0.1246; 0.4351 0.5893 0.8183; 0.3153 0.5895 0.5689; 0.4340 0.5893 0.3184; 0.3164 0.5896 0.0684; 0.3682 0.3544 0.8751; 0.3853 0.3558 0.6247; 0.3668 0.3556 0.3750; 0.3819 0.3545 0.1252; 0.4353 0.0874 0.8173; 0.3154 0.0887 0.5683; 0.4346 0.0890 0.3187; 0.3166 0.0874 0.0671; 0.1193 0.8947 0.8747; 0.1319 0.8948 0.6254; 0.1166 0.8959 0.3759; 0.1348 0.8912 0.1276; 0.1817 0.6581 0.8192; 0.0641 0.6613 0.5683; 0.1832 0.6605 0.3190; 0.0642 0.6603 0.0673; 0.1152 0.3935 0.8744; 0.1342 0.3953 0.6240; 0.1165 0.3947 0.3743; 0.1325 0.3974 0.1242; 0.1855 0.1618 0.8167; 0.0654 0.1618 0.5677; 0.1852 0.1611 0.3182; 0.0676 0.1619 0.0698"}}, "notes_on_the_results": {"doubts": ["In r²SCAN and HSE06 the tetragonal cell has distorted with the cell's own period, and only 33 to 40% of the Hf and Zr that could have eight bonds keep them. That can halve its permittivity. The other methods are in a less distorted form.", "The methods disagree widely on the tetragonal phase's mean static permittivity: from 28.2 to 86.4."]}, "run_times": ["one phase's search with PET-MAD, and its r²SCAN+rVV10 relaxations in our DFT code, 6 runs (96 atoms): 96 to 492 s each on 8 vCPUs (AMD EPYC).", "r²SCAN+rVV10 relaxations and responses to fields and strains, for 3 phases, in our DFT code (96 atoms): 3,571 s on 16 vCPUs (AMD EPYC).", "the phases relaxed again in r²SCAN, in our DFT code, with steps from PET-MAD (96 atoms): 202 s on 8 vCPUs (AMD EPYC).", "r²SCAN relaxations and responses to fields and strains, for 3 phases, in our DFT code (96 atoms): 2,190 s on 16 vCPUs (AMD EPYC).", "the phases relaxed again in PBEsol, in our DFT code, with steps from PET-MAD (96 atoms): 85 s on 8 vCPUs (AMD EPYC).", "PBEsol relaxations and responses to fields and strains, for 3 phases, in our DFT code (96 atoms): 1,280 s on 16 vCPUs (AMD EPYC).", "the phases relaxed again in LDA, in our DFT code, with steps from PET-MAD (96 atoms): 138 s on 8 vCPUs (AMD EPYC).", "LDA relaxations and responses to fields and strains, for 3 phases, in our DFT code (96 atoms): 1,122 s on 16 vCPUs (AMD EPYC).", "HSE06 relaxations and responses to fields and strains, for 3 phases, in our DFT code (96 atoms): 529 s on one H200."]}